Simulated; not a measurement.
{"formula": "Ge2Sb2Te5", "space_group": "Cm", "property": "surface energy and work function", "of": {"face": "(2 0 -1)", "terminations": ["Te, with Sb at 1.16 Å beneath it as cut", "Te, with Ge at 0.34 Å beneath it as cut"]}, "method": {"name": "r²SCAN+rVV10 on a slab", "program": "dft", "known_error": "In our r²SCAN tests, work functions were 0.2 eV too low on average and up to 0.7 (37 faces of 16 crystals), and five elements' mean surface energies within 21% of measurement; compounds' are untested."}, "notes": ["The surface stress is rough: in our test on one face of a metal, it went from 0.8 to 1.9 N/m with the mesh and the thickness.", "The cut breaks 4.9 Sb–Te (3.00 to 3.21 Å) bonds per nm², besides 4.9 Ge–Te (3.18 to 3.31 Å) contacts, for the two new faces together.", "The slab's two sides differ, so its energy and stress are their means, and any pair of numbers is in the order of the terminations.", "The slab is bare and stoichiometric. A learned potential (PET-OMat) chose its cut and starting positions, from which r²SCAN+rVV10 relaxed it, with its middle held. A reconstruction may have been missed, and no other thickness was tried.", "The values leave out spin–orbit coupling."], "caution": "Some of these results are doubtful; see the notes after them.", "structure": {"cell": {"a": 13.703, "b": 6.035, "c": 9.691, "beta": 136.11}, "sites": [["Ge", "2a", 0, 0, 0], ["Ge", "2a", 0.208, 0, 0.8004], ["Sb", "2a", 0.3817, 0, 0.5731], ["Sb", "2a", 0.5973, 0, 0.4206], ["Te", "2a", 0.079, 0, 0.4054], ["Te", "2a", 0.2747, 0, 0.1896], ["Te", "2a", 0.4848, 0, 0.0058], ["Te", "2a", 0.6879, 0, 0.8102], ["Te", "2a", 0.891, 0, 0.6189]], "relaxed_in": "r²SCAN+rVV10", "starting_structure": "a calculated one from the Materials Project", "slab": {"atoms": 18, "thickness_A": 13.7, "surface_cell": {"a": 6.03, "b": 7.37, "gamma": 114.2}}}, "values": {"mean_surface_energy_J_per_m2": 0.31, "work_function_eV": [4.79, 4.77], "mean_tensile_surface_stress_averaged_over_directions_N_per_m": -0.1, "outer_atoms_move_out_from_slab_middle_A": [{"Te": -0.03}, {"Te": -0.04}]}, "measured": ["Measured on Ge2Sb2Te5 (metastable rock salt, Fm-3m): work function 5.1 eV (film, (111) face, laser photoemission)."], "ground_state": {"method": "r²SCAN+rVV10", "program": "dft", "energy_above_hull_meV_per_atom": 58, "magnetic_order": "none"}, "notes_on_the_results": {"notes": ["The slab has a gap of 0.11 eV, at whose middle the Fermi level is taken.", "The atoms of so soft a crystal can stay where the learned potential left them, with forces under the limit, so the outer atoms' moves are unsure.", "Another cut of this face gives 0.39 J/m², as the mean of its two sides.", "The remaining notes are on the crystal's structure and ground state.", "Another structure of this formula, one from the Materials Project in space group P-3m1, whose strongest bonds, judged by their lengths, form layers, lies 35 meV per atom below the crystal.", "The ground state's bands, in r²SCAN+rVV10, touch or overlap only slightly, and that functional can close a real gap."]}, "run_times": {"this_property": ["The learned potential PET-OMat, first guess at the structure, which DFT may not use (9 atoms): 11 s on 4 vCPUs (AMD EPYC).", "The learned potential PET-OMat, screening and relaxations of candidate slabs, 3 runs (at most 128 atoms): from 39 s (1 face) to 4.9 min (17 faces) on 16 vCPUs, summing to 6.9 min.", "r²SCAN+rVV10 relaxation in a fixed cell, 5 runs (cell with vacuum): from 37 s (18 atoms, 36 k-points, 5 steps) to 3.3 min (36 atoms, 20 k-points, 8 steps) on 16 vCPUs (AMD EPYC), summing to 8.8 min.", "r²SCAN+rVV10 single point, 10 runs: from 38 s (18 atoms, 81 k-points, cell with vacuum) to 2.4 min (18 atoms, 400 k-points) on 16 vCPUs (AMD EPYC), summing to 14 min.", "r²SCAN+rVV10 single point with band energies, 3 runs (cell with vacuum): from 52 s (18 atoms, 81 k-points, bands at 13 k-points) to 2.3 min (36 atoms, 36 k-points, bands at 14 k-points) on 16 vCPUs (AMD EPYC), summing to 4.1 min.", "Together these used 9.1 vCPU-hours.", "These runs were for 5 cuts of its faces together."]}}